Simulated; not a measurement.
{"fragment": "W(CO)6", "formula": "WC6O6", "face": "tetragonal WSi₂(112)", "about": "Part of a network of reactions for the thermal atomic layer deposition of WSi2 on itself. The slab was cut from the crystal at rev-vdW-DF2's lattice (a = 3.226, c = 7.858 Å), and is 8.4 Å thick, with its lowest 57% of atoms held and Si outermost. In rev-vdW-DF2 it had the lowest surface energy of 19 endings of 9 low-index faces that aren't polar, each in its smallest cell, at chemical potentials midway between those of the film's equilibria with its two neighbouring solids. In rev-vdW-DF2's tests of this slab with Cl, CO and an adatom, a finer k-mesh than the energies' moved an energy of adsorption by up to 0.005 eV (0.3%), a wider cell (where the site was the same) by 0.04 eV (2.4%), and more held layers by 0.09 eV (5.5%), where the percentages are of those energies' mean size. Its outer atoms shift off their symmetric places, in patterns that lie within 0.02 eV a cell of one another. The film is taken to be this form of the crystal, though it may grow in another, or be amorphous.", "method": "Plane-wave PAW DFT. rev-vdW-DF2 made the structures and vibrations, from starts that learned potentials proposed, and r²SCAN+rVV10, optB88-vdW and RPBE are single points on those structures. optB88-vdW is close kin to rev-vdW-DF2, so their agreement shows little, and RPBE has no dispersion, so it binds large fragments too weakly. A star marks what is adsorbed. Each fragment is alone in its cell on a clean face, where a film that grows is crowded and rough. Energies are electronic, with no zero-point energy unless they say so. The slab is W32Si80, with its lowest 64 atoms held, in a cell of 1.66 nm² by 27.5 Å, with a dipole correction. Its k-mesh is 2×2 shifted for structures and 3×3 shifted for energies, which are extrapolated from a Gaussian smearing of 0.2 eV. Each energy had a search for lower electronic states. rev-vdW-DF2's also tested for a magnet, and the other methods have spin only where it found one. Free molecules and solids were relaxed in rev-vdW-DF2 too, in cells and meshes of their own, and each method has one cutoff for them and the slab. Atoms count as bonded within 1.22 times the sum of their covalent radii plus 0.1 Å, and hollows of different stacking aren't told apart. Wavenumbers are with the slab held still, so by the reduced mass the stretch of a bond to one of its atoms is too low, by up to about half where that atom is much the lighter.", "search": "The learned potential PET-MAD relaxed 112 starts, which were made by bringing the free molecule down onto the face, and as that could put its centre on the slab, 72 more that were docked. It then tried 96 changes to the lowest. Another learned potential relaxed 144 more starts. DFT relaxed 4 of the proposed structures.", "known_errors": ["Against 9 binding energies of H, O and small molecules on Ru, Rh and Ir, derived from measurements, the mean absolute error was 0.33 eV (29% of the mean size) in rev-vdW-DF2, 0.49 (43%) in r²SCAN+rVV10, 0.33 (29%) in optB88-vdW and 0.29 (25%) in RPBE. In rev-vdW-DF2, all of them were too strong. RPBE's error is mostly that of NH₃ and two alkanes, which it binds too weakly or not at all. In rev-vdW-DF2, 7 differences between them of over 0.2 eV (0.61 on average) were 25% off, and 100% had the right sign. So rev-vdW-DF2 missed our pass mark (0.2 eV and 25%, with differences under 50% off and 85% right in sign). Trends between faces are barely tested. No measured case had a halogen, a precursor or a large ligand, or was on Mo or a compound.", "In all 26 whole reactions that were checked against tabulated enthalpies (of metal halides, carbonyls and RuO₄), all four methods put the way from the gaseous precursor to the film too far uphill, by a mean 1.6 to 1.9 eV a molecule (47% to 57% of the mean size). Their spread doesn't show this error, and how it's shared among the steps is unknown.", "A random 75 early fragments were searched again, about three times as hard and from another seed. In rev-vdW-DF2 that found a state over 0.1 eV lower (3% of a mean formation energy) in 6 of them, by at most 0.8 eV. The larger ones among them had had about 50 to 65 starts on PET-MAD, where later ones have 112."], "adsorption_energy_eV": {"reaction": "W(CO)6(g) → W(CO)6*", "rev-vdW-DF2": -0.75, "r²SCAN+rVV10": -0.94, "optB88-vdW": -0.85, "RPBE": 0.83, "range": "1.77 eV, 210% of their mean size (0.19 eV without RPBE)", "signs": "differ, but only by RPBE's"}, "formation_energy_eV": {"reaction": "W(solid) + 6 CH4(g) + 6 H2O(g) → W(CO)6* + 18 H2(g)", "rev-vdW-DF2": 10.8, "r²SCAN+rVV10": 12.4, "optB88-vdW": 9.98, "RPBE": 12.73, "range": "2.75 eV, 24% of their mean size (2.42 eV without RPBE)", "signs": "agree"}, "desorption": {"about": "Whole, by detailed balance with an ideal gas, assuming that every collision sticks with no barrier, on 15 sites a nm². It may react sooner. The adsorbate's atoms vibrate harmonically on a rigid slab, with imaginary modes and those under 50 cm⁻¹ raised to that, which understates the entropy of what is loosely bound.", "°C": [200, 300, 400], "rev-vdW-DF2_zero_point_change_on_adsorbing_eV": 0.0, "free_energy_of_adsorption_at_10_Pa_eV": {"rev-vdW-DF2": [0.68, 0.97, 1.26], "r²SCAN+rVV10": [0.49, 0.79, 1.08], "optB88-vdW": [0.58, 0.88, 1.17]}, "log10_rate_constant_per_s": {"rev-vdW-DF2": [10.9, 12.1, 13.0], "r²SCAN+rVV10": [8.9, 10.5, 11.6], "optB88-vdW": [9.8, 11.3, 12.3], "range": [2.0, 1.6, 1.4]}, "unbound_at_this_structure_or_too_weakly_bound_for_a_rate_in": ["RPBE"]}, "in_rev-vdW-DF2": {"bonded": "W to 1 Si; C to 2 Si; O to 1 Si", "bonds_to_the_slab_Å": {"W1–Si(s)": [2.72], "C8–Si(s)": [1.85, 2.04], "O9–Si(s)": [1.73]}, "own_bonds_Å": {"W1–C2": 2.02, "C2–O3": 1.15, "W1–C4": 2.08, "C4–O5": 1.15, "W1–C6": 2.04, "C6–O7": 1.16, "W1–C8": 2.32, "C8–O9": 1.39, "W1–C10": 2.04, "C10–O11": 1.16, "W1–C12": 2.06, "C12–O13": 1.15}, "bader_charge_e": -2.12, "bader_charges_e": {"W1": 1.52, "C2": 0.82, "O3": -1.1, "C4": 0.89, "O5": -1.1, "C6": 0.8, "O7": -1.13, "C8": -0.9, "O9": -1.29, "C10": 0.77, "O11": -1.13, "C12": 0.85, "O13": -1.11}, "work_function_eV": {"clean": 4.64, "with_it": 4.88}, "largest_move_of_a_slab_atom_Å": 0.56, "wavenumbers_cm-1": "26 30 40 51 57 69 76 78 84 84 95 103 116 179 354 358 376 379 392 399 422 426 433 452 464 490 499 514 533 560 563 575 715 917 1931 1942 1976 1999 2053", "poses_and_their_eV_above_it_on_the_structures_mesh": [["W to 1 Si; C to 2 Si; O to 1 Si", 0.0], ["no bond to the slab", 0.28], ["W to 1 Si; C to 2 Si and 1 W; O to 1 Si", 0.28], ["W to 1 Si and 1 W; C to 2 Si and 1 W; O to 1 Si; C to 1 Si", 0.4]], "structure_Å": "W1 0.00 0.00 2.86; C2 -0.38 0.59 4.76; O3 -0.58 0.92 5.84; C4 0.46 -1.86 3.66; O5 0.70 -2.89 4.11; C6 -1.96 -0.57 2.74; O7 -3.08 -0.83 2.76; C8 0.87 -1.29 1.15; O9 2.20 -1.64 1.36; C10 -0.50 1.93 2.42; O11 -0.78 3.05 2.31; C12 1.94 0.68 3.01; O13 3.00 1.11 3.10; Si(s) 0.04 0.28 0.16; Si(s) 0.06 -2.24 -0.22; Si(s) 2.86 -2.53 0.03"}, "run_times": ["a search for a fragment's poses with the learned potential PET-MAD (125 atoms): 2,199 s on 16 vCPUs (AMD EPYC).", "relaxations with a learned potential, and not DFT (125 atoms): 41 s on one shared H100.", "rev-vdW-DF2 relaxation of a slab, 5 runs (112 to 125 atoms): 51 to 630 s each on 16 vCPUs (AMD EPYC).", "rev-vdW-DF2 single point on a slab, with a search for lower electronic states, 3 runs (112 to 125 atoms): 35 to 407 s each on 16 vCPUs (AMD EPYC).", "r²SCAN+rVV10 single point on a slab, with a search for lower electronic states, 2 runs (112 to 125 atoms): 165 to 322 s each on 16 vCPUs (AMD EPYC).", "optB88-vdW single point on a slab, with a search for lower electronic states, 2 runs (112 to 125 atoms): 90 to 110 s each on 16 vCPUs (AMD EPYC).", "RPBE single point on a slab, with a search for lower electronic states, 2 runs (112 to 125 atoms): 62 to 101 s each on 16 vCPUs (AMD EPYC).", "rev-vdW-DF2 force constants of an adsorbate by finite differences in the DFT code, 3 runs (125 atoms): 722 to 1,005 s each on 16 vCPUs (AMD EPYC)."]}